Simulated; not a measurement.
{"formula": "V3NiP2", "space_group": "Pmc2_1", "property": "magnetic ground state among collinear orders", "method": {"name": "r²SCAN", "program": "dft", "known_error": "On metals of V to Ni other than oxides and halides in our tests, it told rightly whether a magnet has a net moment or is an antiferromagnet in 82 of 96, made strong magnets' net moments 14% too large on average, and gave moments to 13 of 22 that have no magnetic order. Its competing phases and elements may have used any of our builds. Put on one zero, their energies agreed within 0.13 meV per atom in nine of ten, but about one magnetic run in fifty ended in another state."}, "notes": ["The moments are spins alone, and a site's is that within a sphere whose radius is about 0.4 of its atom's shortest bond.", "A label such as V1 counts that element's sites, in the structure's order.", "Plain r²SCAN's moments in the antiferromagnetic metals that we tested were about right where the measured ones are large, but 1 to 2 μB too high where those are about 2 μB or less. Plain r²SCAN also gives moments, small or large, to many metals that have no magnetic order."], "caution": "Some of these results are doubtful; see the notes after them.", "structure": {"cell": {"a": 3.369, "b": 7.054, "c": 6.144}, "sites": [["V", "2a", 0, 0.073, 0], ["V", "2a", 0, 0.3073, 0.4037], ["V", "2b", 0.5, 0.4226, 0.0891], ["Ni", "2b", 0.5, 0.1915, 0.6925], ["P", "2a", 0, 0.3767, 0.7861], ["P", "2b", 0.5, 0.1079, 0.2867]], "relaxed_in": "r²SCAN", "starting_structure": "a guess, made by putting other elements into another crystal's structure, and relaxing or resizing it with learned potentials"}, "values": {"magnetic_order": "antiferromagnetic", "kind_of_order_is_decided_in_this_method": true, "net_moment_μB_per_formula_unit": 0.0, "site_moments_μB": {"V1": [1.08, -1.08], "V2": [0.37, -0.37]}, "list_of_orders": [{"order": "the ground state's order (spins opposed in all of the V1–V1 pairs at 3.23 Å)", "energy_meV_per_magnetic_atom": -16.6}, {"order": "parallel spins (0.4 μB on V)", "energy_meV_per_magnetic_atom": 0}, {"order": "no moments", "energy_meV_per_magnetic_atom": 2.6}]}, "ground_state": {"method": "r²SCAN", "program": "dft", "energy_above_hull_meV_per_atom": 53}, "notes_on_the_results": {"notes": ["By their coarse meshes of k-points, the list's energies can be several meV off.", "Another structure of this formula, one from the Materials Project in space group Pm, lies 36 meV per atom below the crystal.", "Spins are opposed in all of the V1–V1 pairs at 3.24 Å and in all at 3.37 Å. The spins form alternating (112) layers, 2.2 Å apart.", "This is the lowest state found from 12 collinear starts. The list's distances and energies, per magnetic atom, are from rougher runs with fewer k-points, on the structure relaxed from parallel spins. With the two compared states relaxed and with the full k-points, this state lies 24 meV per magnetic atom below parallel spins. The atoms that count as magnetic here are 1/3 of the V."]}}